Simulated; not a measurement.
{"material": "amorphous Mg₀.₉Hf₀.₁O₁.₁ on monolayer WSe₂", "family": "amorphous insulators on monolayer channels", "design": {"channel": "WSe2", "host": "Mg", "guest": "Hf", "share": 0.1, "nitrogen": 0}, "what": "one periodic stack of amorphous Mg₀.₉Hf₀.₁O₁.₁ and monolayer WSe₂, with two interfaces", "formula": "Hf7Mg64W12H8O82Se24", "method": "A stack is periodic, with one perfect trigonal prismatic sheet of 12 formula units between the two faces of a film of the insulator. The film was melted and quenched alone by the learned potential PET-MAD, with every mass set to 25 u, and four hydrogens on each face, which extra anions balance (two H₂O in an oxide). Restraints kept it within 21 Å, the anions apart, and each hydrogen on an anion near its face. That potential, with D3's dispersion, laid the sheet on the film and set the stack's height. Then r²SCAN+rVV10 relaxed its atoms for up to about eight steps at Γ, and r²SCAN at one other k-point lined up the sheet and the film's middle by the potentials at their atoms. The insulator's edges are medians over 6 cells of the glass alone, which PET-MAD quenched and r²SCAN relaxed. They are from PBE0 with 1/ε∞ of exact exchange, in one snapshot of PET-MAD's zero-point and 300 K vibrations. The sheet is cut from the 2H crystal, as r²SCAN+rVV10 relaxes that. Its edges are the free sheet's in HSE06, each moved as spin–orbit coupling moves r²SCAN's. The code is our DFT code, but for the crystal, the spin–orbit shifts and the glass's ε∞, which are VASP's.", "check_against_measurements": {"summary": "This method failed its check, against 20 barriers for holes by photoemission on MoS₂ and WS₂ of one or more layers. A change of insulator was 1.31 eV off (root mean square), where 0.5 was allowed and predicting no change gives 1.28. The values were 1.0 eV off, and the worst, one each of TiO₂ and ZnO, 2.5 eV. Three changes of channel on silica were 0.95 eV off, against 0.57. Six conduction edges by internal photoemission were from 0.4 eV too low to 1.4 eV too high. These figures are from before hydrogen was tethered to the anions in the melt. The channel's gap, which the barrier for electrons subtracts, is unchecked, as are the density, the permittivity and the bonds.", "properties": {}}, "caveats": ["The barriers rest on the dipoles of the film's faces, which the potential and the assumed amount of hydrogen set, and the standard errors leave that out. The potential feels no long-range field, and nothing keeps a film unpolarised. So a stack's barriers are for the film's middle, between faces whose own can differ by 2 eV. An insulator that is grown on a sheet may meet it quite differently, and its screening of the sheet's gap isn't included.", "A stack has a gap if r²SCAN gives it over 0.3 eV at its one k-point. The others are averaged in, and the mean is unsound if they are the majority.", "By our own rule, a cell is partly crystallised if its cations' strongest Bragg peak is over half a perfect crystal's. Glassy ones have 0.15 to 0.4 of it, and some lie between.", "The hybrid's gaps of these glasses can miss those of real films by about 2 eV either way. Silica's is 9.9 eV against a measured 8.9 (Afanas'ev and Stesmans, 2000).", "The quick quench leaves defects in some films, such as molecules of water, or silicon with under four anions."], "this_stack": {"electron_barrier_ev": 2.377, "hole_barrier_ev": 1.713, "r2scan_gap_at_one_k_point_ev": 1.855}, "mean_of_all_stacks": {"electron_barrier_ev": 2.416, "hole_barrier_ev": 1.674, "percent_with_a_gap": 100.0}, "partly_crystallised": false, "strongest_bragg_peak_of_the_cations": 0.214, "closest_pair_across_without_hydrogen": {"atoms": "Se–O", "angstrom": 3.07}, "hydrogens_on_no_anion": 0, "oxygens_with_two_or_more_hydrogens": 0, "quench_ps": 15.3, "structure_from_learned_potential": {"lattice_angstrom": [[11.424, 0.0, 0.0], [-5.712, 9.894, 0.0], [0.0, 0.0, 25.774]], "sites_fractional": [["W", 0.1624, 0.6592, 0.0589], ["Se", 0.8312, 0.3266, 0.9942], ["Se", 0.8291, 0.3259, 0.1237], ["W", 0.3292, 0.9942, 0.0579], ["Se", 0.9966, 0.6594, 0.9942], ["Se", 0.9957, 0.6593, 0.1231], ["W", 0.164, 0.16, 0.0591], ["Se", 0.8299, 0.8263, 0.9953], ["Se", 0.8303, 0.8261, 0.1237], ["W", 0.3297, 0.4918, 0.06], ["Se", 0.9954, 0.1591, 0.9957], ["Se", 0.997, 0.1597, 0.1237], ["W", 0.4975, 0.8268, 0.059], ["Se", 0.1644, 0.492, 0.9954], ["Se", 0.163, 0.4937, 0.1242], ["W", 0.4977, 0.3273, 0.0588], ["Se", 0.1621, 0.9931, 0.9936], ["Se", 0.1623, 0.9921, 0.1226], ["W", 0.6629, 0.6592, 0.0596], ["Se", 0.3319, 0.327, 0.995], ["Se", 0.3307, 0.3255, 0.1242], ["W", 0.8292, 0.9924, 0.0593], ["Se", 0.4941, 0.6582, 0.9959], ["Se", 0.4964, 0.66, 0.1242], ["W", 0.664, 0.1598, 0.0584], ["Se", 0.3295, 0.8263, 0.9948], ["Se", 0.3308, 0.8285, 0.1218], ["W", 0.8298, 0.4925, 0.0588], ["Se", 0.4972, 0.1603, 0.9938], ["Se", 0.4964, 0.1597, 0.1222], ["W", 0.9965, 0.8259, 0.0587], ["Se", 0.6639, 0.4939, 0.9943], ["Se", 0.6636, 0.4927, 0.1238], ["W", 0.9965, 0.3267, 0.0596], ["Se", 0.6634, 0.992, 0.994], ["Se", 0.6634, 0.9935, 0.1234], ["O", 0.6515, 0.5714, 0.6678], ["Mg", 0.634, 0.8622, 0.3382], ["Mg", 0.0887, 0.4805, 0.4134], ["O", 0.3362, 0.3946, 0.3941], ["Mg", 0.7578, 0.7725, 0.6352], ["O", 0.6036, 0.3304, 0.739], ["O", 0.5256, 0.5763, 0.7609], ["Mg", 0.8706, 0.8834, 0.4253], ["O", 0.4518, 0.797, 0.5148], ["Mg", 0.8007, 0.4603, 0.725], ["Mg", 0.236, 0.1443, 0.7305], ["Mg", 0.5219, 0.132, 0.4007], ["O", 0.9638, 0.8415, 0.6327], ["O", 0.1402, 0.4845, 0.4861], ["Mg", 0.8375, 0.1826, 0.3675], ["O", 0.1622, 0.2824, 0.8886], ["Mg", 0.6369, 0.2637, 0.5435], ["O", 0.0708, 0.4529, 0.5847], ["O", 0.1174, 0.6826, 0.7871], ["O", 0.1845, 0.7449, 0.2326], ["O", 0.3754, 0.824, 0.8767], ["O", 0.9444, 0.1826, 0.5093], ["Mg", 0.7702, 0.8866, 0.8382], ["O", 0.8248, 0.4137, 0.5098], ["Mg", 0.0453, 0.0851, 0.4996], ["Mg", 0.5025, 0.5435, 0.5738], ["Mg", 0.3155, 0.962, 0.641], ["Mg", 0.2754, 0.636, 0.6613], ["O", 0.2503, 0.1822, 0.809], ["O", 0.7061, 0.1479, 0.4227], ["O", 0.1683, 0.843, 0.4147], ["O", 0.4585, 0.9552, 0.6017], ["Mg", 0.1928, 0.4604, 0.8692], ["Mg", 0.7763, 0.1515, 0.2636], ["O", 0.1058, 0.9611, 0.3183], ["O", 0.8416, 0.5985, 0.323], ["Mg", 0.2714, 0.7992, 0.744], ["O", 0.1265, 0.7479, 0.5281], ["O", 0.8476, 0.5026, 0.8082], ["Mg", 0.2199, 0.3145, 0.6489], ["Mg", 0.3408, 0.553, 0.7753], ["O", 0.6118, 0.0442, 0.7121], ["Mg", 0.4711, 0.5393, 0.6805], ["Mg", 0.7277, 0.5038, 0.614], ["O", 0.7247, 0.8931, 0.5861], ["Mg", 0.1135, 0.3362, 0.5362], ["Mg", 0.9382, 0.9918, 0.3199], ["O", 0.7805, 0.7279, 0.8102], ["Mg", 0.1521, 0.2475, 0.417], ["O", 0.1446, 0.4273, 0.6788], ["Mg", 0.0611, 0.1496, 0.83], ["Mg", 0.5016, 0.9748, 0.8318], ["O", 0.9725, 0.8929, 0.515], ["O", 0.5346, 0.8665, 0.3987], ["Mg", 0.7661, 0.1549, 0.7619], ["O", 0.3676, 0.1099, 0.6915], ["Mg", 0.485, 0.2979, 0.6632], ["O", 0.3562, 0.968, 0.7864], ["O", 0.4798, 0.2734, 0.5189], ["O", 0.2275, 0.4862, 0.2993], ["Hf", 0.4313, 0.3647, 0.4662], ["Mg", 0.7971, 0.5079, 0.4504], ["Mg", 0.7708, 0.8022, 0.5291], ["O", 0.3782, 0.2529, 0.2939], ["O", 0.7862, 0.8295, 0.3566], ["O", 0.6262, 0.2942, 0.6183], ["O", 0.2029, 0.7718, 0.6701], ["O", 0.7053, 0.6336, 0.568], ["Mg", 0.1887, 0.7431, 0.8613], ["Hf", 0.9576, 0.3828, 0.6465], ["O", 0.0843, 0.1397, 0.6921], ["O", 0.8784, 0.7051, 0.4286], ["Mg", 0.0085, 0.7179, 0.6722], ["Mg", 0.0606, 0.3178, 0.3071], ["O", 0.9283, 0.4985, 0.3999], ["O", 0.5333, 0.3981, 0.8401], ["O", 0.636, 0.1633, 0.8122], ["Mg", 0.0631, 0.8485, 0.5698], ["O", 0.3864, 0.2004, 0.4075], ["Mg", 0.2048, 0.8783, 0.2872], ["Mg", 0.0349, 0.5426, 0.5289], ["Hf", 0.4826, 0.3545, 0.3528], ["Mg", 0.4812, 0.7424, 0.8697], ["Mg", 0.3439, 0.8913, 0.5278], ["Mg", 0.0124, 0.6928, 0.3713], ["Mg", 0.0455, 0.802, 0.4707], ["O", 0.4403, 0.524, 0.5019], ["O", 0.8814, 0.6604, 0.7275], ["O", 0.4371, 0.7447, 0.3122], ["O", 0.9203, 0.1191, 0.7774], ["O", 0.615, 0.4619, 0.4217], ["Mg", 0.6674, 0.3453, 0.8188], ["Mg", 0.3392, 0.6129, 0.4819], ["O", 0.3861, 0.5426, 0.8533], ["Mg", 0.4789, 0.3849, 0.7654], ["Mg", 0.5036, 0.1195, 0.7452], ["O", 0.3988, 0.3703, 0.6117], ["Mg", 0.3483, 0.332, 0.8618], ["O", 0.8944, 0.5193, 0.6482], ["Mg", 0.0544, 0.2912, 0.7374], ["Mg", 0.253, 0.6613, 0.2777], ["Mg", 0.9315, 0.9821, 0.7299], ["O", 0.0492, 0.158, 0.2786], ["O", 0.0319, 0.2988, 0.3855], ["O", 0.0852, 0.8354, 0.86], ["O", 0.0571, 0.924, 0.7632], ["O", 0.4374, 0.6444, 0.6241], ["Mg", 0.5946, 0.5934, 0.8368], ["O", 0.2284, 0.252, 0.4896], ["Mg", 0.1971, 0.1251, 0.2711], ["Mg", 0.2044, 0.0218, 0.3868], ["O", 0.7769, 0.0362, 0.3164], ["O", 0.7373, 0.8919, 0.4708], ["O", 0.8249, 0.1975, 0.6264], ["Hf", 0.956, 0.7258, 0.7995], ["Mg", 0.6252, 0.1168, 0.6397], ["Mg", 0.0111, 0.4851, 0.7959], ["Hf", 0.3757, 0.5668, 0.3489], ["O", 0.8831, 0.3112, 0.3033], ["Mg", 0.8304, 0.2508, 0.4814], ["O", 0.389, 0.9975, 0.3418], ["Mg", 0.0762, 0.042, 0.6273], ["O", 0.7449, 0.8477, 0.707], ["O", 0.6733, 0.111, 0.5259], ["O", 0.9028, 0.3486, 0.7314], ["Mg", 0.5813, 0.8574, 0.7343], ["O", 0.3012, 0.0365, 0.239], ["O", 0.0799, 0.5407, 0.8779], ["Mg", 0.5247, 0.8261, 0.5881], ["O", 0.9461, 0.9928, 0.8724], ["Mg", 0.8131, 0.0869, 0.5662], ["Mg", 0.812, 0.4126, 0.3363], ["O", 0.0537, 0.0474, 0.4196], ["Mg", 0.2078, 0.9885, 0.8156], ["Hf", 0.3374, 0.8321, 0.386], ["Hf", 0.602, 0.9559, 0.4676], ["O", 0.1257, 0.2015, 0.5855], ["O", 0.2251, 0.019, 0.5883], ["Mg", 0.7165, 0.6757, 0.7351], ["O", 0.1786, 0.724, 0.3328], ["Mg", 0.4725, 0.1407, 0.2848], ["O", 0.3784, 0.7069, 0.7293], ["O", 0.6065, 0.1281, 0.2398], ["O", 0.545, 0.5548, 0.3348], ["O", 0.3493, 0.3482, 0.711], ["O", 0.6022, 0.8768, 0.8127], ["Mg", 0.3058, 0.2124, 0.5618], ["O", 0.4216, 0.9695, 0.4538], ["O", 0.2929, 0.628, 0.4066], ["O", 0.6118, 0.2815, 0.3402], ["Mg", 0.7241, 0.6414, 0.3722], ["O", 0.6456, 0.7437, 0.8906], ["O", 0.146, 0.4179, 0.7955], ["H", 0.5682, 0.0867, 0.2071], ["H", 0.839, 0.6309, 0.2889], ["H", 0.3021, 0.0097, 0.2039], ["H", 0.1983, 0.7612, 0.1962], ["H", 0.1228, 0.2382, 0.9211], ["H", 0.6838, 0.74, 0.9233], ["H", 0.9837, 0.9358, 0.8814], ["H", 0.0151, 0.516, 0.9054]]}, "structure_after_r2scan": {"lattice_angstrom": [[11.424, 0.0, 0.0], [-5.712, 9.894, 0.0], [0.0, 0.0, 25.774]], "sites_fractional": [["W", 0.1548, 0.6116, 0.0608], ["Se", 0.8227, 0.2789, 0.9958], ["Se", 0.8205, 0.277, 0.1256], ["W", 0.3211, 0.9444, 0.0591], ["Se", 0.9878, 0.611, 0.9959], ["Se", 0.9877, 0.6115, 0.1255], ["W", 0.1548, 0.1115, 0.0606], ["Se", 0.8217, 0.7781, 0.9959], ["Se", 0.8218, 0.7784, 0.1252], ["W", 0.3213, 0.4442, 0.0617], ["Se", 0.988, 0.1123, 0.9962], ["Se", 0.9882, 0.111, 0.1258], ["W", 0.489, 0.7781, 0.0597], ["Se", 0.1556, 0.4452, 0.9969], ["Se", 0.1547, 0.4454, 0.1263], ["W", 0.4892, 0.2784, 0.0606], ["Se", 0.1539, 0.945, 0.9947], ["Se", 0.1541, 0.9438, 0.1243], ["W", 0.6546, 0.6108, 0.0608], ["Se", 0.3231, 0.2788, 0.9965], ["Se", 0.3219, 0.2771, 0.126], ["W", 0.8217, 0.9453, 0.0604], ["Se", 0.4859, 0.6084, 0.9962], ["Se", 0.4888, 0.6124, 0.1257], ["W", 0.6549, 0.1112, 0.0599], ["Se", 0.3207, 0.7766, 0.995], ["Se", 0.3245, 0.7794, 0.1239], ["W", 0.8211, 0.4446, 0.0608], ["Se", 0.4886, 0.1119, 0.9948], ["Se", 0.4873, 0.11, 0.124], ["W", 0.988, 0.7777, 0.0601], ["Se", 0.6554, 0.445, 0.9956], ["Se", 0.6548, 0.4446, 0.1259], ["W", 0.9884, 0.2782, 0.0613], ["Se", 0.6553, 0.9451, 0.9949], ["Se", 0.6549, 0.9449, 0.125], ["O", 0.6278, 0.5252, 0.6793], ["Mg", 0.6387, 0.8778, 0.3376], ["Mg", 0.0942, 0.4957, 0.4122], ["O", 0.3404, 0.4124, 0.3944], ["Mg", 0.7739, 0.8105, 0.6321], ["O", 0.6067, 0.3232, 0.7406], ["O", 0.5365, 0.6054, 0.76], ["Mg", 0.8759, 0.9013, 0.4243], ["O", 0.4548, 0.813, 0.5135], ["Mg", 0.7952, 0.4582, 0.7227], ["Mg", 0.2504, 0.1771, 0.7314], ["Mg", 0.528, 0.1497, 0.4001], ["O", 0.9703, 0.8601, 0.6357], ["O", 0.1452, 0.4983, 0.4851], ["Mg", 0.8421, 0.1992, 0.3665], ["O", 0.1702, 0.286, 0.8898], ["Mg", 0.6448, 0.2799, 0.543], ["O", 0.0814, 0.4699, 0.5855], ["O", 0.1151, 0.6788, 0.7866], ["O", 0.1916, 0.7689, 0.2329], ["O", 0.3746, 0.8294, 0.8783], ["O", 0.9518, 0.1991, 0.5077], ["Mg", 0.7672, 0.8936, 0.8365], ["O", 0.8319, 0.4297, 0.509], ["Mg", 0.0517, 0.0987, 0.5022], ["Mg", 0.5013, 0.5547, 0.5745], ["Mg", 0.3201, 0.9771, 0.6417], ["Mg", 0.2712, 0.6437, 0.6586], ["O", 0.2308, 0.171, 0.8077], ["O", 0.7114, 0.1651, 0.4215], ["O", 0.1718, 0.8588, 0.4155], ["O", 0.4614, 0.9698, 0.601], ["Mg", 0.1897, 0.4583, 0.8684], ["Mg", 0.7792, 0.1671, 0.2633], ["O", 0.1111, 0.9833, 0.3188], ["O", 0.8466, 0.6158, 0.3229], ["Mg", 0.2695, 0.7965, 0.7437], ["O", 0.1296, 0.7618, 0.5281], ["O", 0.8471, 0.5012, 0.8119], ["Mg", 0.2188, 0.3291, 0.6498], ["Mg", 0.328, 0.5312, 0.7681], ["O", 0.6056, 0.0435, 0.711], ["Mg", 0.4727, 0.556, 0.68], ["Mg", 0.7338, 0.5184, 0.6179], ["O", 0.726, 0.9118, 0.5831], ["Mg", 0.1203, 0.3518, 0.5361], ["Mg", 0.9407, 0.0074, 0.317], ["O", 0.7807, 0.7343, 0.8115], ["Mg", 0.1547, 0.2643, 0.419], ["O", 0.1402, 0.4359, 0.6801], ["Mg", 0.0541, 0.1603, 0.8296], ["Mg", 0.4971, 0.9782, 0.8316], ["O", 0.9723, 0.9039, 0.5181], ["O", 0.5393, 0.8867, 0.3972], ["Mg", 0.7569, 0.1506, 0.7619], ["O", 0.3698, 0.1314, 0.6904], ["Mg", 0.5012, 0.3151, 0.6607], ["O", 0.3517, 0.967, 0.7847], ["O", 0.4883, 0.2963, 0.5212], ["O", 0.2315, 0.5036, 0.2979], ["Hf", 0.4373, 0.3811, 0.4665], ["Mg", 0.8038, 0.522, 0.449], ["Mg", 0.7697, 0.8135, 0.5283], ["O", 0.3832, 0.2731, 0.2935], ["O", 0.793, 0.8467, 0.3556], ["O", 0.6385, 0.3069, 0.6177], ["O", 0.2059, 0.7859, 0.67], ["O", 0.7059, 0.6541, 0.578], ["Mg", 0.1887, 0.7463, 0.86], ["Hf", 0.9593, 0.3959, 0.6457], ["O", 0.0895, 0.1509, 0.6934], ["O", 0.8825, 0.7206, 0.4289], ["Mg", 0.0144, 0.7398, 0.6788], ["Mg", 0.0654, 0.3342, 0.3051], ["O", 0.9334, 0.513, 0.3986], ["O", 0.533, 0.4065, 0.8333], ["O", 0.6342, 0.1624, 0.8144], ["Mg", 0.0653, 0.8579, 0.572], ["O", 0.3924, 0.2182, 0.4081], ["Mg", 0.2116, 0.9004, 0.2892], ["Mg", 0.0415, 0.5576, 0.5291], ["Hf", 0.4872, 0.3723, 0.3531], ["Mg", 0.4719, 0.7417, 0.8626], ["Mg", 0.3475, 0.9095, 0.5278], ["Mg", 0.0164, 0.7081, 0.3718], ["Mg", 0.0486, 0.819, 0.4716], ["O", 0.4491, 0.5429, 0.5019], ["O", 0.8736, 0.6537, 0.7289], ["O", 0.4439, 0.7597, 0.3099], ["O", 0.9095, 0.1109, 0.7759], ["O", 0.6206, 0.4773, 0.4216], ["Mg", 0.6638, 0.3438, 0.8184], ["Mg", 0.3445, 0.6289, 0.4808], ["O", 0.3789, 0.5414, 0.8482], ["Mg", 0.5162, 0.4236, 0.7549], ["Mg", 0.4982, 0.1207, 0.7444], ["O", 0.3979, 0.383, 0.6152], ["Mg", 0.3446, 0.3334, 0.8501], ["O", 0.9028, 0.5361, 0.6477], ["Mg", 0.0415, 0.2851, 0.7351], ["Mg", 0.2578, 0.6808, 0.2778], ["Mg", 0.9367, 0.9829, 0.7292], ["O", 0.051, 0.1738, 0.2742], ["O", 0.037, 0.3134, 0.3836], ["O", 0.0815, 0.8354, 0.8592], ["O", 0.0466, 0.9046, 0.7585], ["O", 0.441, 0.6585, 0.6229], ["Mg", 0.5915, 0.6011, 0.8349], ["O", 0.2358, 0.2698, 0.4909], ["Mg", 0.2026, 0.1452, 0.2712], ["Mg", 0.2095, 0.0399, 0.3882], ["O", 0.7824, 0.0522, 0.3153], ["O", 0.7383, 0.903, 0.4694], ["O", 0.8312, 0.2091, 0.6258], ["Hf", 0.9481, 0.7177, 0.8015], ["Mg", 0.631, 0.1255, 0.6394], ["Mg", 0.0067, 0.4808, 0.7943], ["Hf", 0.3796, 0.5829, 0.3477], ["O", 0.8872, 0.328, 0.3014], ["Mg", 0.8364, 0.2664, 0.4801], ["O", 0.3909, 0.0143, 0.3414], ["Mg", 0.0891, 0.0583, 0.6285], ["O", 0.7464, 0.8514, 0.7039], ["O", 0.6796, 0.1272, 0.5243], ["O", 0.8971, 0.3489, 0.7298], ["Mg", 0.5748, 0.8512, 0.7337], ["O", 0.3059, 0.0569, 0.2388], ["O", 0.0878, 0.5472, 0.8806], ["Mg", 0.5256, 0.8398, 0.5868], ["O", 0.9406, 0.0014, 0.8729], ["Mg", 0.8202, 0.1046, 0.5646], ["Mg", 0.8166, 0.4295, 0.3351], ["O", 0.0609, 0.063, 0.4227], ["Mg", 0.196, 0.9833, 0.81], ["Hf", 0.3415, 0.8503, 0.3868], ["Hf", 0.6059, 0.9712, 0.4672], ["O", 0.1284, 0.2135, 0.5859], ["O", 0.2299, 0.0313, 0.5873], ["Mg", 0.7223, 0.6856, 0.7344], ["O", 0.183, 0.7425, 0.3327], ["Mg", 0.4774, 0.1595, 0.2851], ["O", 0.3706, 0.7003, 0.7273], ["O", 0.6053, 0.1334, 0.2399], ["O", 0.5501, 0.5719, 0.3348], ["O", 0.3418, 0.3794, 0.7203], ["O", 0.598, 0.8816, 0.8106], ["Mg", 0.3111, 0.2279, 0.5627], ["O", 0.4263, 0.9878, 0.4534], ["O", 0.2984, 0.646, 0.4053], ["O", 0.6161, 0.2987, 0.3389], ["Mg", 0.729, 0.6583, 0.3722], ["O", 0.6347, 0.7481, 0.8898], ["O", 0.1283, 0.3968, 0.7974], ["H", 0.5529, 0.0563, 0.2182], ["H", 0.8445, 0.6509, 0.2893], ["H", 0.3061, 0.0223, 0.205], ["H", 0.2037, 0.7897, 0.1968], ["H", 0.1356, 0.2314, 0.9204], ["H", 0.6747, 0.7408, 0.9214], ["H", 0.9797, 0.9449, 0.8805], ["H", 0.0102, 0.52, 0.9024]]}, "definitions": "The barrier for holes is the channel's valence edge less the insulator's, and that for electrons is the insulator's conduction edge less the channel's. By our own rule, the glass's valence edge passes over one filled level for every 20 anions, which in oxides usually puts it 0.2 to 0.7 eV under the highest, and with nitrogen can put it further. Its conduction edge passes over up to as many empty levels that are spread over fewer than ten atoms.", "run_times": ["r²SCAN and HSE06 on the channel in our DFT code, 2 runs (3 to 12 atoms): 24 to 45 s each on 16 vCPUs (AMD EPYC, Intel Xeon).", "melt, quench and vibrations of the glass with PET-MAD, 6 runs (126 atoms): 3,063 to 3,180 s each on 4 vCPUs (AMD EPYC).", "r²SCAN relaxation of the glass in our DFT code, 6 runs (126 atoms): 109 to 370 s each on 16 vCPUs (AMD EPYC, Intel Xeon).", "levels of the glass in our DFT code, once with HSE06 and twice with dielectric-dependent PBE0, 6 runs (126 atoms): 371 to 721 s each on 16 vCPUs (AMD EPYC).", "melt and quench of the film with PET-MAD, 16 runs (161 atoms): 1,849 to 4,138 s each on 4 vCPUs (AMD EPYC, Intel Xeon).", "relaxation of the sheet on the film with PET-MAD and D3, 16 runs (197 atoms): 452 to 980 s each on 4 vCPUs (AMD EPYC).", "r²SCAN+rVV10 relaxation of the stack in our DFT code, 16 runs (197 atoms): 108 to 332 s each on 16 vCPUs (AMD EPYC, Intel Xeon)."]}